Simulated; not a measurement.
{"formula": "CaGaSb", "space_group": "Pnma", "property": "Mössbauer parameters", "of": {"nucleus": "121Sb"}, "method": {"name": "r²SCAN+rVV10", "program": "dft", "known_error": "In our tests its isomer shifts missed 16 measured ones by 0.5 mm/s on average, and its quadrupole couplings missed 83 measured ones of various elements, three of them Sb's, by 10% in the median."}, "notes": ["The parameters are for atoms at rest. Velocities are for the γ ray of 37.13 keV. The coupling is eQVzz, for the ground level's tabulated quadrupole moment Q of −543 mb (Stone, IAEA, INDC(NDS)-0833, 2021).", "The isomer shift is against InSb, from the density at the nucleus by a straight line that is fitted to the measured shifts of 16 sites. In our tests that line put InSb itself at +0.47 mm/s, and not at zero. How well it ranks similar crystals hasn't been tested.", "Spin–orbit coupling is left out, which can move the gradients at and beside Sb. In our tests it moved some heavy elements' by next to nothing, and Bi's in Bi₂Se₃ by over half."], "caution": "The crystal's structure or ground state is in some doubt; see the notes after the results.", "values": {"sites": {"Sb": {"isomer_shift_mm_per_s": 0.89, "quadrupole_coupling_mm_per_s": 8.23, "Vzz_1e21_V_per_m2": -18.8, "asymmetry": 0.29, "Vzz_axis": "at 78° to its shortest bond (to Ga)"}}}, "structure": {"cell": {"a": 11.634, "b": 4.244, "c": 6.723}, "sites": [["Ca", "4c", 0.0723, 0.25, 0.254], ["Ga", "4c", 0.1296, 0.25, 0.705], ["Sb", "4c", 0.3213, 0.25, 0.4513]], "relaxed_in": "r²SCAN+rVV10", "starting_structure": "a calculated one from the Alexandria database"}, "ground_state": {"method": "r²SCAN+rVV10", "program": "dft", "energy_above_hull_meV_per_atom": 124, "magnetic_order": "none"}, "notes_on_the_results": {"notes": ["By Löwdin's projections, Sb's valence shell holds 1.47 s and 3.70 p electrons, of which the p orbital along the axis of Vzz holds 1.42 electrons, and the two across it 1.14 each on average. These counts move charge from anions to cations, so they compare only between sites with like neighbours, and to about 0.03 electron. In our tests such counts followed large changes of a gradient, but not always those of about 10%. In a few test crystals an s electron was worth about −19 mm/s of shift, and a p electron +1.", "The remaining notes are on the crystal's structure and ground state.", "The crystal lies 124 meV per atom above another structure of this formula, one from Alexandria in space group Cmcm.", "In r²SCAN+rVV10, a gap as narrow as this crystal's is often half the real one, or less."]}, "run_times": {"this_property": ["r²SCAN+rVV10 single point with electric field gradients (12 atoms, 120 k-points): 43 s on 4 vCPUs (Intel Xeon).", "r²SCAN+rVV10 single point (12 atoms, 120 k-points): 59 s on 4 vCPUs (Intel Xeon).", "Together these used 6.8 vCPU-minutes."]}}